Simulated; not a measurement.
{"formula": "Sc2CrF8", "space_group": "C2/m", "property": "effective masses", "method": {"name": "r²SCAN+U without spin–orbit coupling or phonons, as the bare bands' conductivity masses, averaged over each edge's carriers at 300 K", "program": "The DFT code and BoltzTraP2 26.3.1"}, "notes": ["A carrier's mass is the harmonic mean over directions.", "The distance to the next band is the least at one k-point, among the states within 0.1 eV of the edge.", "A density-of-states mass is that of one band with both spins which would hold as many carriers.", "The moments are held in their order, which a real crystal may have lost at 300 K. Another order, even of nearly the same energy, can halve or double a heavy mass.", "Values are capped at 50 mₑ. A heavier mass is only rough, and the interpolation's noise can make it far too light.", "These masses can depend strongly on the U, and with the same U two codes differed by a quarter in one of our tests. Real carriers in such a crystal may hop as small polarons, which are left out.", "Coordinates of k are in the reciprocal axes of the conventional cell.", "The remaining notes are on the crystal's structure and ground state.", "In our tests on five chlorides and bromides, the gap in r²SCAN with a U was up to 1.5 eV too narrow. We have tested no fluoride, whose gap may be several eV too narrow.", "r²SCAN+U can choose the wrong magnetic order, or give one to a crystal that really has none."], "caution": "Some of these results are doubtful; see the notes after them.", "values": {"electron_mass_mₑ": 2.6, "electron_masses_by_direction_mₑ": {"along b": 1.9, "at 26° from [101]": 1.9, "at 2° from [10−1]": 12}, "electron_density_of_states_mass_mₑ": 2.2, "effective_density_of_conduction_states_at_300_K_per_cm3": 8.1e+19, "conduction_bottom_at": "Γ", "distance_to_the_next_conduction_band_of_its_spin_eV": 0.49, "distance_to_the_conduction_bottom_of_the_other_spin_eV": 0.49, "hole_mass_mₑ": 4.2, "hole_masses_by_direction_mₑ": {"at 24° from [101]": 2.5, "along b": 3.1, "at 5° from [10−1]": "over 50"}, "hole_density_of_states_mass_mₑ": 5.5, "effective_density_of_valence_states_at_300_K_per_cm3": 3.2e+20, "valence_top_at": "zone-boundary point k = (1, 0, 0)", "distance_to_the_next_valence_band_of_its_spin_eV": 0.92, "distance_to_the_valence_top_of_the_other_spin_eV": "over 3"}, "structure": {"cell": {"a": 8.572, "b": 6.481, "c": 5.165, "beta": 102.71}, "sites": [["Sc", "4i", 0.3191, 0, 0.5637], ["Cr", "2a", 0, 0, 0], ["F", "4i", 0.1684, 0, 0.8057], ["F", "4i", 0.4399, 0, 0.2612], ["F", "8j", 0.1478, 0.1926, 0.3108]], "relaxed_in": "r²SCAN+U (U = 1 eV on Cr)", "starting_structure": "a calculated one from the Alexandria database"}, "ground_state": {"method": "r²SCAN+U", "program": "dft", "energy_above_hull_meV_per_atom": 37, "magnetic_order": "ferromagnetic", "kind_of_order_is_decided_in_this_method": false}, "notes_on_the_results": {"notes": ["Holes, whose edge lies at the zone-boundary point k = (1, 0, 0): 2.55 mₑ at 24° from [101], 3.07 along b and 1800 at 5° from [10−1], with a harmonic mean of 4.17. Their density-of-states mass, that of one band with both spins which would hold as many carriers as all their valleys do, is 5.51 mₑ. At the edge's own wavevector, the next band of its spin lies 1.04 eV lower. Among the states within 0.1 eV of the edge, that vertical distance falls to about 0.92 eV. The other spin's edge lies about 4.85 eV lower.", "The gap of these bands, 1.90 eV, is well under HSE06's, 3.76, but HSE06 can overstate the gaps of such compounds, so either may be the nearer.", "The remaining notes are on the crystal's structure and ground state.", "The lowest calculated mixture of competing phases rests on the fitted energy of Cr, with which that metal's compounds are usually off by 0.1 eV for each of its atoms, and seldom by over 0.3. Alloys and other metal-rich compounds of Cr are left out in r²SCAN+U, and one of them might lower the mixture.", "The magnetic order is undecided, since the lowest states are too close to rank with confidence.", "The gap depends on the order: in r²SCAN+U and on the same k-points, another state, with opposed spins and no net moment, has a gap that is 0.26 eV wider."], "on_the_method": {"known_error": "We have no test on magnets or on bands as narrow as its holes', whose masses depend strongly on the functional and the U, and whose real carriers often hop as small polarons."}}, "run_times": {"this_property": ["r²SCAN+U single point with band energies, 5 runs (11 atoms, 320 k-points, spin-polarised): from 10 s (bands at 21 k-points) to 22 s (bands at 320 k-points) on 16 vCPUs (AMD EPYC), summing to 79 s.", "BoltzTraP2, band interpolation and Boltzmann transport (11 atoms, 4 bands, 391 irreducible k-points): 5 s on 4 vCPUs (AMD EPYC).", "Together these used 21 vCPU-minutes."]}}